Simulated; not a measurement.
{"formula": "W5Mo3", "space_group": "P4/mmm", "property": "orbital make-up of the electronic states", "method": {"name": "r²SCAN, with Löwdin's projections of the states", "program": "our DFT code", "known_error": "In our tests on 61 crystals, our DFT code and VASP agreed within 0.05 eV on a centre and 1 point on a share nine times in ten, but another choice of orbitals often changes a share by 10 to 60% of itself, and typically moves a centre by 0.1 eV, or by 0.3 for an early metal's d and 0.7 for a metal's p."}, "notes": ["Our DFT code projects the states on free atoms' orbitals, made orthogonal by Löwdin's method, and our own script averages over energy, so counts and shares are approximate.", "A shell's centre is the mean energy of the middle 80% of its filled states, over all its element's atoms, and its marks are the means around their 10% and 90% points. Its count includes its share of the bonds, so a formally empty shell has one too.", "Energies are from the Fermi level, and states are counted down to −17 eV. A shell may have gaps between its marks, so its centre is a mean and needn't be a level. Weight in a distant band can pull a mark far out, and the centre too.", "Densities of states are of both spins, and are converged to about 5%, except beside narrow peaks and in dips. Those at the Fermi level are averaged over about 0.1 eV, so beside a steep edge they take in its tail.", "The rest of the states lies in shells that aren't named, such as most elements' outer s, or in no orbital, as between the atoms. Most metals' empty p shells aren't projected on, so their neighbours' counts and shares take in part of that weight.", "These states are calculated without spin–orbit coupling, which would split W 5d."], "values": {"filled_shells": {"W 5d": {"electrons_per_atom": 4.9, "centre_eV": -3.17, "lower_mark_eV": -5.3, "upper_mark_eV": -1.3}, "Mo 4d": {"electrons_per_atom": 5.2, "centre_eV": -3.11, "lower_mark_eV": -5.3, "upper_mark_eV": -1.3}}, "states_at_the_fermi_level_per_eV_per_atom": 0.45, "mean_states_per_eV_per_atom_in_ranges_from_the_fermi_level": {"−1.5 to 0 eV": 0.48, "−0.3 to 0 eV": 0.41, "0 to 0.3 eV": 0.47, "0 to 1.5 eV": 0.74}, "shares_at_the_fermi_level_percent": {"W 5d": 51, "Mo 4d": 36, "the rest": 13}, "states_at_the_fermi_level_per_eV_per_atom_of_its_element": {"W 5d": 0.37, "Mo 4d": 0.43}}, "structure": {"cell": {"a": 3.161, "c": 12.655}, "sites": [["W", "1a", 0, 0, 0], ["W", "2g", 0, 0, 0.2499], ["W", "2h", 0.5, 0.5, 0.3751], ["Mo", "1b", 0, 0, 0.5], ["Mo", "2h", 0.5, 0.5, 0.1247]], "relaxed_in": "r²SCAN", "starting_structure": "a calculated one from the Alexandria database"}, "ground_state": {"method": "r²SCAN", "program": "our DFT code", "energy_above_hull_meV_per_atom": 4, "magnetic_order": "none"}, "notes_on_the_results": {"notes": ["Within 1.5 eV of the Fermi level the density of states, per eV and atom and averaged over about 0.1 eV, is highest (1.01) at the lower end of that range. Within 1.5 eV of the Fermi level it is lowest (0.32) at −0.60 eV."]}, "run_times": {"this_property": ["Our DFT code, r²SCAN single point with density of states (8 atoms, 363 k-points, 2,646-point k-mesh for the density of states): 15 s on 16 vCPUs (AMD EPYC)."]}}